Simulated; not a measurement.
{"material": "P6₃mc BeO(10-10) on P4/mmm TiAl(001)", "what": "A dielectric film's permittivity, and the inverse capacitance of its ideal interface, calculated in r²SCAN+rVV10", "check_against_measurements": "The interface capacitance from this method failed its check against measurements, so it is only an ideal, abrupt interface's and shouldn't be taken for a real device's. On six measured capacitors it did worse than guessing, being about 60 m²/F too low for two of amorphous Al₂O₃, for which sapphire stood in, and from 7 too low to 9 too high for the others. The permittivities were far better than guessing, but also missed the bars that were set beforehand: the static one through a few crystals with soft modes, and the electronic one narrowly.", "cell": {"method": "Both lattices are from r²SCAN+rVV10 in VASP, and the electrode is strained to fit the film. This is the pair's smallest fit, whose faces needn't be those that would grow. The learned potential PET-MAD, with D3's dispersion, relaxed 32 placings and chose the endings and how the two lie. r²SCAN+rVV10 in our DFT code then relaxed the stack to 0.01 eV/Å, within any symmetry that it nearly had, and with the electrode's last 3 Å held where that potential left it. The DFT runs have no spin. It wasn't searched for unstable modes, and nothing tests whether the two would react.", "film": {"bulk_lattice_lengths_A": [2.689, 2.689, 4.366], "atoms": 80, "thickness_between_outer_atoms_A": 21.8, "plane_at_the_interface_before_relaxing": "2 Be and 2 O"}, "electrode": {"bulk_lattice_lengths_A": [2.806, 2.806, 4.061], "atoms": 18, "thickness_between_outer_atoms_A": 10.2, "plane_at_the_interface_before_relaxing": "3 Ti", "strain_in_the_plane": "+3.7% and −4.2%"}, "shortest_distance_across": "2.37 Å, from the electrode's Ti to the film's O"}, "definitions": "The permittivity is along the film's normal. For a film of thickness t, 1/C per area is t/(ε ε₀) plus this one interface's inverse capacitance, and a capacitor's other interface adds its own. t counts from where the film would begin if all its atoms had the density of its middle, and each Å by which that plane is moved into the film adds 11.29/ε m²/F. A negative value only means that the film acts thinner than t. The added oxide thickness is the same quantity in Å of SiO₂. The electrode's imperfect screening is included. A small part of that, the Fermi level's rise within its bands, was worked out from its levels outside the program. Here t counts from 1.07 Å above the electrode's highest atom. Our DFT code's own output counts t from the input's dielectric_boundary, midway between the two sides, and lacks that small part, so it prints another value.", "with_relaxed_ions": {"method": "r²SCAN+rVV10, on 10×3 k-points with 0.15 eV of Gaussian smearing. A charged sheet over the film draws in 3×10¹² electrons per cm², and the values come from a straight line through the potential's change in the film. The ions relax in its field, at 0 K, with the film free along its normal and in shear but clamped in its plane. Constant forces cancel those that the first relaxation left.", "program": "Our DFT code (PAW, 500 eV)", "known_error": "The permittivity was a median of 4% from measurements at room temperature, on 39 crystals, but four of the five measured above 30 came out 18 to 110% too high. The inverse capacitance failed its check, and in trials on about 40 stacks a thicker film, a tighter relaxation or an electrode's finer k-mesh moved it by up to 0.8 m²/F, but for one that then fell into another structure.", "errors_from_the_lines_bend_and_any_leak_alone": {"permittivity": 0.02, "inverse_capacitance_m2_per_F": 0.07}, "static_permittivity": 6.7, "inverse_interface_capacitance_m2_per_F": -1.3, "added_oxide_thickness_A": -0.4}, "with_frozen_ions": {"method": "r²SCAN+rVV10, on 10×3 k-points with 0.15 eV of Gaussian smearing. A charged sheet over the film draws in 3×10¹² electrons per cm², and the values come from a straight line through the potential's change in the film. The ions are frozen.", "program": "Our DFT code (PAW, 500 eV)", "known_error": "The permittivity was 5% too high on average, against 36 measured crystals. This inverse capacitance wasn't compared with measurements. A k-mesh twice as fine moved it by up to 0.3 m²/F on ten electrodes. VASP repeated it within 0.5 on five of the six stacks that had a value in both codes.", "errors_from_the_lines_bend_and_any_leak_alone": {"permittivity": 0.003, "inverse_capacitance_m2_per_F": 0.04}, "electronic_permittivity": 2.95, "inverse_interface_capacitance_m2_per_F": -0.6, "added_oxide_thickness_A": -0.2}, "bulk_crystal": {"method": "The dielectric response of the film's bulk crystal in r²SCAN+rVV10, along the film's normal, at 0 K and in a fixed cell", "program": "our DFT code", "known_error": "Against measurements, the electronic value was 5% too high on average (41 crystals). The static one was a median of 5% off (43), but up to 60% too high where a mode is soft, and over three times too high in rutile.", "pressure_at_this_lattice_GPa": -0.4, "static_permittivity": 6.71, "electronic_permittivity": 2.95}, "structure": {"about": "As relaxed above. The first 80 atoms are the film's.", "cell_in_the_plane_A": [[2.689, 0.0], [0.0, 8.732]], "symbols": "Be O Be O Be O Be O Be O Be O Be O Be O Be O Be O Be O Be O Be O Be O Be O Be O Be O Be O Be O Be O Be O Be O Be O Be O Be O Be O Be O Be O Be O Be O Be O Be O Be O Be O Be O Be O Be O Be O Be O Be O Al Ti Al Ti Al Ti Al Ti Al Ti Al Ti Al Ti Al Ti Al Ti", "positions_A": "1.34 4.19 39.54; 1.34 2.70 39.75; 2.69 2.16 39.13; 2.69 0.50 39.06; 2.69 4.32 37.43; 2.69 2.68 37.46; 1.34 2.16 36.70; 1.34 0.50 36.70; 1.34 4.33 35.13; 1.34 2.68 35.14; 2.69 2.15 34.37; 2.69 0.50 34.37; 2.69 4.33 32.81; 2.69 2.68 32.81; 1.34 2.15 32.04; 1.34 0.50 32.04; 1.34 4.33 30.49; 1.34 2.68 30.48; 2.69 2.15 29.71; 2.69 0.50 29.71; 2.69 4.33 28.16; 2.69 2.68 28.16; 1.34 2.15 27.38; 1.34 0.50 27.39; 1.34 4.33 25.83; 1.34 2.68 25.83; 2.69 2.15 25.05; 2.69 0.50 25.07; 2.69 4.33 23.49; 2.69 2.68 23.49; 1.34 2.15 22.71; 1.34 0.50 22.75; 1.34 4.33 21.14; 1.34 2.69 21.14; 2.69 2.17 20.36; 2.69 0.52 20.44; 2.69 4.35 18.74; 2.69 2.68 18.76; 1.34 2.02 17.97; 1.34 0.40 18.13; 1.34 8.55 39.54; 1.34 7.07 39.75; 2.69 6.52 39.13; 2.69 4.86 39.06; 2.69 8.68 37.43; 2.69 7.05 37.46; 1.34 6.52 36.71; 1.34 4.86 36.70; 1.34 8.69 35.13; 1.34 7.05 35.14; 2.69 6.52 34.37; 2.69 4.86 34.37; 2.69 8.70 32.81; 2.69 7.05 32.81; 1.34 6.51 32.04; 1.34 4.86 32.04; 1.34 8.70 30.49; 1.34 7.05 30.49; 2.69 6.51 29.71; 2.69 4.86 29.71; 2.69 8.70 28.16; 2.69 7.05 28.16; 1.34 6.51 27.39; 1.34 4.86 27.38; 1.34 8.70 25.84; 1.34 7.05 25.84; 2.69 6.51 25.07; 2.69 4.86 25.05; 2.69 8.70 23.52; 2.69 7.05 23.52; 1.34 6.51 22.75; 1.34 4.86 22.71; 1.34 -0.03 21.21; 1.34 7.05 21.22; 2.69 6.49 20.46; 2.69 4.85 20.36; 2.69 8.68 18.94; 0.00 7.07 18.96; 1.34 6.60 18.18; 1.34 5.01 18.00; 1.34 4.19 6.00; 2.69 5.65 7.94; 1.34 4.17 10.01; 2.69 5.69 11.97; 1.34 4.38 13.99; 2.69 5.59 16.07; 1.34 1.28 6.00; 2.69 2.74 7.94; 1.34 1.31 10.01; 2.69 2.73 12.10; 1.34 1.07 14.01; 2.69 2.72 15.65; 1.34 7.10 6.00; 2.69 8.56 7.94; 1.34 7.10 9.96; 2.69 8.52 11.94; 1.34 7.13 14.14; 2.69 8.65 16.24"}, "run_times": ["structure search with the learned potential PET-MAD and D3 (98 atoms): 223 s on 16 vCPUs (AMD EPYC).", "r²SCAN+rVV10 relaxation of the stack in our DFT code (98 atoms): 151 s on 16 vCPUs (AMD EPYC).", "r²SCAN+rVV10 gating of the stack with frozen ions in our DFT code (98 atoms): 207 s on 16 vCPUs (AMD EPYC).", "r²SCAN+rVV10 gating of the stack with relaxed ions in our DFT code (98 atoms): 693 s on 16 vCPUs (AMD EPYC).", "r²SCAN+rVV10 dielectric response of the bulk crystal in our DFT code (4 atoms): 13 s on 16 vCPUs (AMD EPYC)."]}